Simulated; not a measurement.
{"formula": "Fe5Co", "space_group": "P-1", "property": "Bader charges", "method": {"name": "r²SCAN, with Bader's analysis of the density", "program": "our DFT code", "known_error": "In our tests on over 100 crystals, our DFT code's and VASP's mean charges of an element differed by 0.01 e in the median, and by about 0.3 e at most, in perchlorates, where our DFT code's match a calculation with all the electrons."}, "notes": ["A Bader charge is not an oxidation state: in a salt it's usually smaller, and in an alloy it also counts how the atoms share the space.", "Our own script averages the atoms' charges, and gives any maximum of the density on a bond between two like atoms of a non-metal or metalloid to those atoms.", "Electrons between the atoms, as in an electride, count as an atom's unless the density has a maximum there.", "The remaining notes are on the crystal's structure and ground state.", "r²SCAN puts the magnetic metals Cr, Fe and Co too low in energy beside many of their compounds, so one that has been made can seem unstable, most of all where that element is among its competing phases.", "r²SCAN can give a metal moments that are too large, or that the real one lacks, and can choose the wrong order."], "caution": "The crystal's structure or ground state is in some doubt; see the notes after the results.", "values": {"mean_charges_e": {"Fe": 0.04, "Co": -0.2}, "mean_basin_volumes_Å3": {"Fe": 11.5, "Co": 11.8}}, "structure": {"cell": {"a": 2.48, "b": 4.712, "c": 6.185, "alpha": 78.11, "beta": 82.28, "gamma": 79.74}, "sites": [["Fe", "1a", 0, 0, 0], ["Fe", "2i", 0.1727, 0.1679, 0.3312], ["Fe", "2i", 0.3393, 0.3335, 0.6679], ["Co", "1e", 0.5, 0.5, 0]], "relaxed_in": "r²SCAN", "starting_structure": "a calculated one from the Alexandria database"}, "ground_state": {"method": "r²SCAN", "program": "our DFT code", "energy_above_hull_meV_per_atom": 21, "magnetic_order": "ferromagnetic"}, "notes_on_the_results": {"notes": ["The remaining notes are on the crystal's structure and ground state.", "Another structure of this formula, one from Alexandria in space group Cmmm, lies 16 meV per atom below the crystal."]}, "run_times": {"this_property": ["Our DFT code, r²SCAN single point with Bader charges (6 atoms, 1,320 k-points, spin-polarised): 76 s on 16 vCPUs (AMD EPYC)."]}}